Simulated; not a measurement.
{"formula": "SnGe7", "space_group": "P-43m", "property": "dilute substitutional solute", "of": {"solute": "P"}, "method": {"name": "r²SCAN supercell, relaxed in a fixed cell and corrected for its strain", "program": "dft", "known_error": "In pure non-magnetic metals, plain r²SCAN missed 22 measured heats of solution by 0.13 eV on average and up to 0.5, 32 changes of volume by 0.6 Å³ and up to 3.8, with transition metals' the worst, and 18 bindings with a vacancy by 0.07 eV and up to 0.2, and all three heats at saturation were 0.3 to 0.7 eV too high; no compound was checked."}, "notes": ["One atom of P took the place of one of Sn or Ge in a supercell of 48 atoms that repeats every 10.0 Å, and the atoms were relaxed in the fixed cell. Each of three unlike sites was calculated.", "No site between the atoms was calculated. Each relaxation kept its starting symmetry, so a lower form with less would have been missed. Zero-point motion and the entropy of vibrations are left out.", "An element's sites are numbered in the order in which the structure lists them.", "The values leave out spin–orbit coupling.", "The remaining notes are on the crystal's structure and ground state.", "r²SCAN puts grey tin, the reference for Sn, about 0.1 eV per atom too far below white tin, the metal (against the real difference in Mehl et al., arXiv:2010.07168). So a metal's formation energy can be about 0.1 eV too high for each Sn atom, as our fit to measured intermetallics also finds, with a wide scatter. That changes its energy above the hull only where elemental Sn is a competing phase."], "caution": "Some of these results are doubtful; see the notes after them.", "values": {"replaces": "Sn", "heat_of_solution_from_its_element_eV": 0.26, "chemical_potential_of_the_replaced_atom_for_that_heat_from_its_element_eV": 0.0, "heat_of_solution_at_saturation_eV": 0.37, "change_of_volume_Å3_per_solute_atom": -9.5}, "structure": {"cell": {"a": 5.795}, "sites": [["Sn", "1a", 0, 0, 0], ["Ge", "3c", 0, 0.5, 0.5], ["Ge", "4e", 0.2584, 0.2584, 0.2584]], "relaxed_in": "r²SCAN", "starting_structure": "an ordered model of a disordered alloy, made by putting other elements into a structure from the Materials Project or the Crystallography Open Database and relaxing it with the learned potential PET-OMat"}, "ground_state": {"method": "r²SCAN", "program": "dft", "energy_above_hull_meV_per_atom": 35, "magnetic_order": "none"}, "notes_on_the_results": {"notes": ["Its heat of solution on Sn is 0.26 eV, counted from black P (space group Cmce; measured enthalpies usually start from red P or else from white P, which lies higher). That is for the growth of the host that favours the solute most, with a chemical potential, counted from the element at 0 K, of 0.00 eV for Sn, in equilibrium with elemental Ge. It would be 0.50 eV on Ge2 and 0.65 eV on Ge1, in the growth that favours each. At saturation the heat on Sn is 0.37 eV, with chemical potentials, counted from the elements at 0 K, of −0.11 eV for P and 0.00 eV for Sn, in equilibrium with elemental Ge and solid SnP from our own calculations. That heat depends on how stable solid SnP really is, for which only a predicted structure was used. The higher that is, the less dissolves. The host lies 35 meV per atom above its competing phases, which set the chemical potentials. Its own atoms' are on average that much higher, and one element's may be several times that, which would shift the heats.", "Relaxing moves the nearest atoms: 4 Ge by 0.16 Å inwards on average. By the cell's stress and the host's bulk modulus, each atom of P would shrink the crystal by 9.5 Å³, or 39% of a mean atom's volume. For the fixed cell's strain, 0.01 eV has been taken off its energy there. No moment was put on the solute.", "Only the neutral solute was calculated. The host's bands only touch or overlap slightly, so the real crystal may have a gap, and a charged solute may then cost less.", "The remaining notes are on the crystal's structure and ground state.", "The ground state's bands, in r²SCAN, touch or overlap only slightly, and that functional can close a real gap."]}, "run_times": {"this_property": ["Choice of a supercell: 3 s on 16 vCPUs (AMD EPYC).", "r²SCAN single point, 3 runs (8 atoms, 864 k-points): 65 to 88 s each on 4 vCPUs (AMD EPYC), summing to 3.7 min.", "r²SCAN single point, 3 runs (48 atoms, 144 k-points): 2.8 to 3.9 min each on 16 vCPUs (AMD EPYC), summing to 10 min.", "r²SCAN relaxation in a fixed cell, 6 runs (48 atoms, 18 k-points): from 51 s to 69 s (both of those: 5 steps) on 16 vCPUs (AMD EPYC), summing to 5.8 min.", "Together these used 4.6 vCPU-hours.", "Its runs, timed or not, include those on the perfect crystal, but not any shared ones behind its elements' energies and its competing phases."]}}